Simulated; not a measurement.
{"formula": "Zr5Sb3P", "space_group": "P6_3/mcm", "property": "optical response and colour of a metal", "method": {"name": "r²SCAN", "program": "dft", "known_error": "In our tests on 21 metals, its reflectance near 633 nm missed the measured one by 4 percentage points in the median, but by 19 to 28 in copper, TiN and AuAl₂, and in an earlier test by 38 in VN."}, "notes": ["The spectrum is that of independent particles, without local fields or spin–orbit coupling. The free electrons' damping isn't calculated, but taken as 0.1 eV. The transitions between bands are smeared by 0.1 eV, and their lifetimes, which would smooth peaks and dips, are left out.", "A reflectance is a flat surface's at normal incidence, and the colour is that of its mirror reflection in daylight. They and ε are means over polarisations. The film is free-standing and has that mean ε, and the sunlight is AM1.5G. The sphere is far smaller than the wavelength, and a value for a range is a mean over photon energy.", "The lowest plasmon is taken as the first energy at which ε₁ rises through zero with an ε₂ under 2, or under 5 if that zero is sharp. The strongest peak of energy loss can lie far higher. Over 8 eV ε₁ often grazes zero, so the plasmon can be many eV wide, and another zero could have counted. Its energy hasn't been tested against measurement."], "structure": {"cell": {"a": 8.521, "c": 6.012}, "sites": [["Zr", "4d", "1/3", "2/3", 0], ["Zr", "6g", 0.2505, 0, 0.25], ["Sb", "6g", 0.6004, 0, 0.25], ["P", "2b", 0, 0, 0]], "relaxed_in": "r²SCAN", "starting_structure": "a calculated one from the Materials Project"}, "values": {"unscreened_plasma_energy_of_free_electrons_eV": 2.94, "least_unscreened_plasma_energy_over_polarisations_eV": 2.68, "polarisation_of_plasmon_and_onset": "along c", "lowest_plasmon_eV": 18.16, "interband_onset_eV": null, "reflectance_percent": {"450 nm": 48, "550 nm": 51, "633 nm": 57, "650 nm": 57}, "permittivity_at_633_nm": {"ε1": -1.9, "ε2": 21}, "interband_ε2": {"0.5 eV": 59, "0.75 eV": 39, "1 eV": 32, "1.25 eV": 36, "1.5 eV": 33, "2 eV": 20, "3 eV": 12, "5 eV": 12}, "plasmonic_quality_−ε1/ε2_at_633_nm": 0.09, "colour_CIELAB": {"L*": 77, "a*": 2, "b*": 4, "C*": 4}, "sunlight_absorbed_by_an_opaque_piece_percent": 43, "daylight_through_a_10_nm_film_percent": 25, "width_of_hyperbolic_range_eV": 0.0, "absorption_of_a_small_sphere_in_water_um2_per_um3": {"400 to 700 nm": 16, "700 to 1350 nm": 4.4}, "mean_interband_ε2_from_800_to_2500_nm": 38}, "ground_state": {"method": "r²SCAN", "program": "dft", "energy_above_hull_meV_per_atom": 19, "magnetic_order": "none"}, "notes_on_the_results": {"notes": ["The free electrons' plasma energy is 2.94 eV (2.7 across c and 3.4 along c). The plasmon is given for light polarised along c, where the crystal conducts best. That polarisation's ε₁ first rises through zero at 1.14 eV, but with an ε₂ of 31 that is too damped to count as a plasmon. The lowest zero that is sharp, or has little loss, is the plasmon at 18.16 eV.", "Up to 8 eV, the mean ε₂ of the transitions between bands has a local peak of 13 at 4.1 eV. For light polarised along c, the ε₂ of the transitions between bands is already over 1 at 0.3 eV, the lowest energy that is looked at, so no onset is given. A clear window, in which it stays under 1 just above the plasmon, is looked for only where the plasmon lies under 5 eV.", "At 633 nm, by axis, ε is −4.2 + 21i across c and 2.8 + 22i along c. Depending on the polarisation, it reflects 58% across c and 54% along c, a contrast of 5 points by the unrounded values.", "The absorption of a small sphere of it in water has no strong, clear peak between 0.5 and 5 eV, but rises to 40 μm² per μm³ by 5 eV. The sphere's plasmon needs ε₁ near −3.5 and a small ε₂.", "From 4.24 eV to 5.29 eV, ε₁ is negative for one polarisation and positive for another, and that is the widest of several such stretches. But to count as hyperbolic it has to be larger in size than ε₂ in both, and no such range is 0.05 eV wide. Within that stretch it comes nearest at 4.94 eV, where ε is 2.1 + 12i across c and −2.3 + 12i along c."]}, "run_times": {"this_property": ["r²SCAN single point with independent-particle optics (18 atoms, 175 k-points, 158 empty bands): 49 min on 4 vCPUs (AMD EPYC)."]}}